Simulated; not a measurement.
{"formula": "YBi2SbO8", "space_group": "Cmmm", "property": "Mössbauer parameters", "of": {"nucleus": "121Sb"}, "method": {"name": "r²SCAN", "program": "dft", "known_error": "In our tests its isomer shifts missed 16 measured ones by 0.5 mm/s on average, and its quadrupole couplings missed 83 measured ones of various elements, three of them Sb's, by 10% in the median."}, "notes": ["The parameters are for atoms at rest. Velocities are for the γ ray of 37.13 keV. The coupling is eQVzz, for the ground level's tabulated quadrupole moment Q of −543 mb (Stone, IAEA, INDC(NDS)-0833, 2021).", "The isomer shift is against InSb, from the density at the nucleus by a straight line that is fitted to the measured shifts of 16 sites. In our tests that line put InSb itself at +0.47 mm/s, and not at zero. How well it ranks similar crystals hasn't been tested.", "Spin–orbit coupling is left out, which can move the gradients at and beside Bi and Sb. In our tests it moved some heavy elements' by next to nothing, and Bi's in Bi₂Se₃ by over half."], "caution": "The crystal's structure or ground state is in some doubt; see the notes after the results.", "structure": {"cell": {"a": 7.032, "b": 7.067, "c": 6.885}, "sites": [["Y", "2a", 0, 0, 0], ["Bi", "4l", 0, 0.5, 0.2548], ["Sb", "2d", 0, 0, 0.5], ["O", "4i", 0, 0.3158, 0], ["O", "4j", 0, 0.2859, 0.5], ["O", "8o", 0.1836, 0, 0.2779]], "relaxed_in": "r²SCAN", "starting_structure": "a calculated one from the Alexandria database"}, "values": {"sites": {"Sb": {"isomer_shift_mm_per_s": 7.47, "quadrupole_coupling_mm_per_s": 2.13, "Vzz_1e21_V_per_m2": -4.86, "asymmetry": 0.21, "Vzz_axis": "along c"}}}, "ground_state": {"method": "r²SCAN", "program": "dft", "energy_above_hull_meV_per_atom": 103, "magnetic_order": "none"}, "notes_on_the_results": {"notes": ["By Löwdin's projections, Sb's valence shell holds 1.02 s and 1.75 p electrons, of which the p orbital along the axis of Vzz holds 0.58 electrons, and the two across it 0.59 each on average. These counts move charge from anions to cations, so they compare only between sites with like neighbours, and to about 0.03 electron. In our tests an imbalance of under 0.2 electron followed the gradient poorly. In a few test crystals an s electron was worth about −19 mm/s of shift, and a p electron +1.", "The remaining notes are on the crystal's structure and ground state.", "By the formula's charges, its Bi has a partly filled s shell, so in the real crystal those ions may split into two valences and open a gap. In our tests BaBiO₃, SrBiO₃ and BiO₂ were metals with one Bi site, but had gaps in lower forms with two."]}, "run_times": {"this_property": ["r²SCAN single point with electric field gradients (12 atoms, 1,134 k-points): 12 s on 16 vCPUs (AMD EPYC).", "r²SCAN single point with electric field gradients (12 atoms, 500 k-points): 27 s on 4 vCPUs (AMD EPYC).", "r²SCAN single point (12 atoms, 500 k-points): 35 s on 4 vCPUs (AMD EPYC).", "Together these used 7.3 vCPU-minutes."]}}